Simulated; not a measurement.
{"formula": "Ti3Ni2RhGa3", "space_group": "P-62m", "property": "plasma frequency and Fermi velocity", "method": {"name": "r²SCAN", "program": "The DFT code and BoltzTraP2 26.3.1", "known_error": "In our tests on 28 metals, its plasma frequencies missed the measured ones by 13% in the median and were mostly too high, most of all in the magnets Fe and FeSn, at 1.7 and 2.6 times the measured."}, "notes": ["BoltzTraP2 interpolated the bands from 168 irreducible k-points. The sums over the Fermi surface are at 300 K, without spin–orbit coupling. The plasma frequency is Drude's, unscreened. All electrons are taken to have one mean free path λ, which isn't calculated. Correlations that make electrons heavier are left out.", "These are the figures of the magnetic order that is given, and can change much with that order."], "caution": "The crystal's structure or ground state is in some doubt; see the notes after the results.", "values": {"plasma_frequency_eV": 2.31, "rms_fermi_velocity_1e5_m_per_s": 2.57, "resistivity_times_mean_free_path_1e-16_ohm_m2": 25.6, "lowest_plasma_frequency_eV": 1.32, "highest_plasma_frequency_eV": 3.55, "resistivity_times_mean_free_path_along_best_axis_1e-16_ohm_m2": 11.0, "resistivity_times_mean_free_path_along_worst_axis_1e-16_ohm_m2": 77.1, "spin_polarisation_of_current_percent": 21}, "structure": {"cell": {"a": 7.042, "c": 2.939}, "sites": [["Ti", "3f", 0.3776, 0, 0], ["Ni", "2d", "1/3", "2/3", 0.5], ["Rh", "1a", 0, 0, 0], ["Ga", "3g", 0.7015, 0, 0.5]], "relaxed_in": "r²SCAN", "starting_structure": "a calculated one from the Open Quantum Materials Database"}, "ground_state": {"method": "r²SCAN", "program": "dft", "energy_above_hull_meV_per_atom": 26, "magnetic_order": "ferromagnetic"}, "notes_on_the_results": {"notes": ["The plasma frequency is 1.32 eV in the ab plane and 3.55 along c, with a root mean square of 2.31.", "The resistivity times λ is 77.1 × 10⁻¹⁶ Ω m² in the ab plane and 11.0 along c, with a harmonic mean of 25.6.", "The mean plasma frequency is 1.80 eV for the majority spin and 1.45 eV for the minority spin, which add in squares. In these sums the two spins have 0.29 and 0.14 states per eV and atom, with root-mean-square velocities of 2.45 and 2.80 × 10⁵ m/s. With one relaxation time, the current's spin polarisation is 21%, in favour of the majority spin.", "The remaining notes are on the crystal's structure and ground state.", "DFT often gives a metal weak moments that the real one lacks, so this one's may not be real."]}, "run_times": {"this_property": ["r²SCAN single point with band energies, 3 runs (9 atoms, 833 k-points, spin-polarised): from 18 s (bands at 72 k-points) to 38 s (bands at 320 k-points) on 16 vCPUs (AMD EPYC), summing to 80 s.", "BoltzTraP2, band interpolation and Boltzmann transport, 2 runs (9 atoms, 11 bands): 4 s (72 irreducible k-points) and 4 s (168 irreducible k-points) on 4 vCPUs (Intel Xeon).", "Together these used 22 vCPU-minutes."]}}